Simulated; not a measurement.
{"formula": "BaRh2Sn2", "space_group": "Fddd", "property": "electric field gradients and quadrupole couplings", "method": {"name": "r²SCAN", "program": "dft", "known_error": "In our tests on 74 crystals, 83 quadrupole couplings of various elements lay typically 10% from the measured ones, and within 25% four times in five, though small ones can be far off."}, "notes": ["The gradients are for atoms at rest. Vzz is the tensor's principal value of largest size. A coupling is the size of eQVzz/h, for the isotope's tabulated quadrupole moment Q (Stone, IAEA, INDC(NDS)-0833, 2021).", "Spin–orbit coupling is left out, which can move the gradients at and beside Sn. In our tests it moved some heavy elements' by next to nothing, and Bi's in Bi₂Se₃ by over half."], "caution": "Some of these results are doubtful; see the notes after them.", "values": {"sites": {"Ba": {"Vzz_1e21_V_per_m2": -9.66, "asymmetry": 0.71, "Vzz_axis": "along a", "isotope": "137Ba", "quadrupole_coupling_size_MHz": 55.1, "highest_NQR_line_MHz": 29.8}, "Rh": {"Vzz_1e21_V_per_m2": -2.1, "asymmetry": 0.47}, "Sn": {"Vzz_1e21_V_per_m2": 22.8, "asymmetry": 0.46}}}, "structure": {"origin_choice": 2, "cell": {"a": 6.452, "b": 11.417, "c": 13.754}, "sites": [["Ba", "8a", 0.125, 0.125, 0.125], ["Rh", "16g", 0.125, 0.125, 0.5119], ["Sn", "16f", 0.125, 0.4422, 0.125]], "relaxed_in": "r²SCAN", "starting_structure": "a calculated one from the Alexandria database"}, "ground_state": {"method": "r²SCAN", "program": "dft", "energy_above_hull_meV_per_atom": 22, "magnetic_order": "none"}, "notes_on_the_results": {"notes": ["At Rh and Sn, a coarser mesh of k-points may change the gradient by up to a quarter, or by 0.04 × 10²¹ V/m² where it is small.", "The remaining notes are on the crystal's structure and ground state.", "The crystal lies 22 meV per atom above another structure of this formula, one built by analogy with a form of BaRh₂Ge₂, in space group I4/mmm."]}, "run_times": {"this_property": ["r²SCAN single point with electric field gradients, 2 runs (10 atoms): 19 s (720 k-points) and 24 s (1,620 k-points) on 16 vCPUs (Intel Xeon)."]}}